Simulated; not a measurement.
{"formula": "Ag2Bi2Al2S3Cl8", "space_group": "P-62c", "property": "surface energy and band edges", "of": {"face": "(1 0 -1 2)", "termination": "half a plane of Ag2Al2, with Cl at 0.12 Å beneath it as cut"}, "method": {"name": "r²SCAN+rVV10 on a slab", "program": "dft"}, "notes": ["The cut leaves half of one plane on each side, and a face that ends in a whole plane can have very different values.", "The cut breaks 2.3 Ag–S (2.47 to 2.48 Å) and 1.2 Al–Cl (2.16 Å) bonds per nm², besides 2.3 Bi–Cl (3.19 Å) contacts, for the two new faces together.", "The slab is bare and stoichiometric. A learned potential (PET-OMat) chose its cut and starting positions, from which r²SCAN+rVV10 relaxed it, with its middle held.", "The values leave out spin–orbit coupling.", "The remaining notes are on the crystal's structure and ground state.", "r²SCAN+rVV10 puts Cu's and Ag's filled d levels too high, so such a compound's gap is typically 1 to 2 eV too narrow, and can close.", "With spin–orbit coupling a gap in r²SCAN+rVV10 is usually too narrow, so it needn't be nearer the real one than the gap without."], "caution": "Some of these results are doubtful; see the notes after them.", "values": {"surface_energy_J_per_m2": null, "ionisation_energy_eV": null, "electron_affinity_eV": null}, "structure": {"cell": {"a": 6.892, "c": 22.016}, "sites": [["Ag", "2b", 0, 0, 0.25], ["Ag", "2c", "1/3", "2/3", 0.25], ["Bi", "4f", "1/3", "2/3", 0.6709], ["Al", "4f", "1/3", "2/3", 0.0802], ["S", "6h", 0.3794, 0.0475, 0.25], ["Cl", "4f", "1/3", "2/3", 0.5157], ["Cl", "12i", 0.099, 0.7592, 0.1165]], "relaxed_in": "r²SCAN+rVV10", "starting_structure": "a calculated one from the Materials Project", "slab": {"atoms": 136, "thickness_A": 21.0, "surface_cell": {"a": 6.89, "b": 25.04, "gamma": 90.0}}}, "ground_state": {"method": "r²SCAN+rVV10", "program": "dft", "energy_above_hull_meV_per_atom": 6, "magnetic_order": "none"}, "notes_on_the_results": {"notes": ["More than 3.5 Å below the face, neighbouring atoms move 0.5 Å against each other as the slab relaxes, so it may no longer be a piece of this crystal. So its figures are unreliable, and none is given as a value.", "The remaining notes are on the crystal's structure and ground state.", "The ground state's band edges weren't searched for again with spin–orbit coupling, so its gap with that may be too wide."], "on_the_method": {"known_error": "None applies, since it gives no value."}}, "run_times": {"this_property": ["The learned potential PET-OMat, first guess at the structure, which DFT may not use (34 atoms): 8 s on 4 vCPUs (Intel Xeon).", "The learned potential PET-OMat, screening and relaxations of candidate slabs, 4 runs: from 3.6 min (at most 128 atoms, 1 face) to 18 min (at most 200 atoms, 9 faces) on 16 vCPUs (AMD EPYC), summing to 35 min.", "r²SCAN+rVV10 relaxation in a fixed cell, 7 runs (cell with vacuum): from 15 s (34 atoms, 9 k-points, 6 steps) to 3.9 min (136 atoms, 3 k-points, 11 steps) on 16 vCPUs, summing to 15 min.", "r²SCAN+rVV10 single point, 5 runs (34 atoms): from 14 s (4 k-points, cell with vacuum) to 52 s (15 k-points) on 4 vCPUs (Intel Xeon), summing to 3.0 min.", "r²SCAN+rVV10 single point, 6 runs (cell with vacuum): from 22 s (68 atoms, 9 k-points) to 52 s (136 atoms, 3 k-points) on 16 vCPUs (AMD EPYC), summing to 3.6 min.", "r²SCAN+rVV10 single point with band energies, 3 runs (cell with vacuum): from 97 s (68 atoms, 9 k-points, bands at 7 k-points) to 5.3 min (136 atoms, 3 k-points, bands at 10 k-points) on 16 vCPUs, summing to 11 min.", "r²SCAN+rVV10 single point with band energies, 2 runs (34 atoms, bands at 1 k-point): 23 s (9 k-points) and 26 s (16 k-points) on 4 vCPUs (Intel Xeon).", "HSE06 single point with band energies (34 atoms, 16 k-points, bands at 2 k-points): 88 s on 32 vCPUs (Intel Xeon).", "HSE06 single point (34 atoms, 4 k-points, cell with vacuum): 19 s on 16 vCPUs (AMD EPYC).", "Together these used 18 vCPU-hours.", "These runs were for 4 cuts of its faces together."]}}